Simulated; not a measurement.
{"formula": "CdS", "space_group": "P6_3mc", "property": "point defect", "of": {"defect": "In on Cd's site"}, "method": {"name": "HSE06 supercell at one k-point, with the atoms relaxed from where r²SCAN+rVV10 left them after a search in PBEsol, and corrected for its size, with r²SCAN+rVV10's changes of energy in a larger supercell of 96 atoms", "program": "VASP 6.6.1, with our DFT code for the band gap and the permittivities, and pydefect 0.10.1 for the correction", "known_error": "Twenty donors' levels were 0.13 eV from measured ones on average, but the eight deeper than 0.1 eV were 0.3 off and the worst 1.2; those tests had no larger supercell and no relaxation in the hybrid."}, "notes": ["Charges from +1 to −1 were calculated, in a supercell of 48 atoms whose images lie 10.7 Å apart. There, at one mean-value k-point, away from Γ, VASP relaxed nine defect structures with PBEsol, and then, with r²SCAN+rVV10, the best at each charge that the defect held. A relaxation stops, often at its first step in the second functional, once it is predicted to gain under 4 meV more in the first or 8 meV in the second, and that gain is counted. One that runs out of steps may have up to 50 meV left. The size correction (after Kumagai and Oba) uses a static permittivity of 8.5 to 9.1 by axis.", "A DX centre isn't ruled out, since the search has missed that deep state of charge −1 in other such donors. Only the nearest neighbours are listed, so longer bonds may be left out.", "A shallow level's depth isn't the hybrid's own, since the model takes its mass and permittivity from the study in r²SCAN.", "The remaining notes are on the crystal's structure and ground state.", "The gap in r²SCAN+rVV10 is typically 20 to 30% too narrow, by our tests."], "values": {"host_band_gap_eV": 2.23, "stable_charges": [1, 0], "further_charges_may_be_stable": true, "transition_levels": [{"charges": "+1/0", "above_valence_band_eV": 2.2, "below_conduction_band_eV": 0.03, "kind": "shallow donor"}]}, "measured": ["Measured on CdS (P63mc): defect level below the conduction band 0.03 eV (for In, donor).", "Measured on CdS (P63mc): defect level below the conduction band 27 meV (for In, donor, from fit to carrier concentration versus temperature, temperature-dependent Hall effect).", "Measured on CdS (P63mc): defect level below the conduction band 27 meV, or 0.027 eV (for In, donor, from fit to carrier concentration versus temperature, temperature-dependent Hall effect).", "Measured on CdS (P63mc): defect level below the conduction band 33.8 meV, or 0.0338 eV (for In, donor).", "Measured on CdS (P63mc): defect level below the conduction band 33.8 meV (for In, donor, Cd site).", "Measured on CdS (P63mc): defect level below the conduction band 0.03 eV (for In, donor, Cd site)."], "structure": {"cell": {"a": 4.145, "c": 6.733}, "sites": [["Cd", "2b", "1/3", "2/3", 0], ["S", "2b", "1/3", "2/3", 0.377]], "relaxed_in": "r²SCAN+rVV10", "starting_structure": "a measured one from the Crystallography Open Database"}, "ground_state": {"method": "r²SCAN+rVV10", "program": "our DFT code", "energy_above_hull_meV_per_atom": 0, "magnetic_order": "none"}, "notes_on_the_results": {"notes": ["VASP then relaxed the perfect cell and three of the defect's structures in HSE06, on the same lattice but without dispersion forces. The perfect cell's atoms hardly moved. The valence-band top is the perfect cell's highest level, moved by r²SCAN's step from its k-point to the true top, and the gap of 2.2 eV is HSE06's by our DFT code.", "With r²SCAN+rVV10, VASP also relaxed the states that are stable or nearly so in a larger supercell, of 96 atoms whose images lie 13.5 Å apart, and corrected them likewise. That changed their energies by 0.00 eV at +1. HSE06 wasn't run in that cell, and its energies at those charges are given the same changes.", "As the Fermi level rises through the gap, the defect's charge goes from +1 to 0. (+1/0) is shallow: no deeper state of its electron was found, and a hydrogen-like model with a calculated band mass of 0.17 free-electron masses binds it by roughly 0.03 eV. No negative state was found to be stable in the gap.", "Counting from the valence-band top, the study from r²SCAN+rVV10's energies, in the same gap, has (+1/0) shallow, about 0.03 eV from the conduction-band bottom by a hydrogen-like model.", "At a charge of +1, it has 4 S at 2.48 Å, where Cd had 4 S at 2.53 Å.", "The defect's own relaxation in HSE06 gained 0.00 eV at +1, 0.01 eV at 0 and 0.18 eV at −1."]}, "run_times": {"this_property": ["Our DFT code, r²SCAN single point, 2 runs (4 atoms): 6 s (144 k-points) and 8 s (486 k-points) on 4 vCPUs (AMD EPYC).", "Our DFT code, r²SCAN single point with band energies, 3 runs (4 atoms): from 5 s (144 k-points, bands at 3 k-points) to 6 s (245 k-points, bands at 4 k-points) on 4 vCPUs (AMD EPYC), summing to 17 s.", "Our DFT code, HSE06 single point (4 atoms, 144 k-points): 10 s on 16 vCPUs (AMD EPYC).", "Our DFT code, r²SCAN DFPT Γ-point phonons, permittivity and Born charges with their ground state (4 atoms, 196 k-points, 600-point k-mesh for the density and further k-points of its own for the field's response): 61 s on 4 vCPUs (AMD EPYC).", "pydefect, finite-size charge corrections, 15 runs: 2 to 3 s each on 4 vCPUs (Intel Xeon), summing to 33 s.", "Its runs, timed or not, include those on the perfect crystal, and the semilocal search for the defect's structures."]}}